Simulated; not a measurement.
{"material": "amorphous La₀.₇Al₀.₃O₁.₅ on GaN", "family": "amorphous insulators on GaN and silicon carbide", "design": {"channel": "GaN", "host": "La", "guest": "Al", "share": 0.3, "nitrogen": 0}, "what": "one cell of amorphous La₀.₇Al₀.₃O₁.₅", "formula": "Al12La28O60", "method": "Quenched from the melt with the learned potential PET-MAD, which also gave the vibrations, and relaxed with its cell in r²SCAN (our DFT code). The gap with vibrations is from one snapshot, so its difference from the gap at rest is noisy. A gap is at Γ. It passes over one filled level for every 20 anions, and up to as many empty ones that are spread over fewer than ten atoms. The optical permittivity is from r²SCAN in VASP.", "check_against_measurements": {"summary": "Barriers for holes were compared with 18 photoemission values from three groups, mostly of simple oxides on GaN. A change of insulator within one group's values was 0.63 eV off, against 1.03 eV for predicting no change, but among the metal oxides alone it was hardly better than predicting no change. Barriers for electrons failed the same check (1.6 eV off, no better than no change), and oxynitrides, the interface's own dipole and the other properties are unchecked.", "properties": {"barrier for holes": {"bar": "missed, with an error in a change of 0.63 eV, where 0.5 was allowed and predicting no change gives 1.03", "least_change_taken_as_resolved": "0.65 eV"}}, "failed": {"barrier for electrons": "an error in a change of 1.63 eV, against a bar of 0.50 and 1.60 for predicting no change"}}, "known_limit": "Against 12 measured cases on GaN and SiC, ten of this method's conduction edges were within about 0.8 eV, as often high as low. MgO's was about 3 eV too low, and that of an oxide of Al and Ti 1.5 eV too high. So a change in the barrier for electrons between insulators was no better than predicting none.", "caveats": ["By our own rule, a cell is partly crystallised if its cations' strongest Bragg peak is over half a perfect crystal's. Glassy ones have 0.15 to 0.4 of it, and some lie between.", "The hybrid's gaps of these glasses can miss those of real films by about 2 eV either way. Silica's is 9.9 eV against a measured 8.9 (Afanas'ev and Stesmans, 2000), and MgO's barriers on GaN are 2.3 eV for holes and 0.1 for electrons, against a measured 1.2 and 2.8 (Supardan and colleagues, 2019)."], "quench_ps": 14.1, "partly_crystallised": false, "density_g_cm3": 5.325, "optical_permittivity_zz": 3.733, "gap_ev": {"r2scan": 3.914, "hse06": 4.902, "dielectric_dependent_pbe0": 5.795, "dielectric_dependent_pbe0_with_vibrations": 5.449}, "cations": {"Al": {"anions_around": 4.0, "median_bond_angstrom": 1.758}, "La": {"anions_around": 6.464, "median_bond_angstrom": 2.479}}, "largest_force_left_ev_angstrom": 0.036, "structure_from_learned_potential": {"lattice_angstrom": [[11.695, 0.0, 0.0], [0.0, 11.695, 0.0], [0.0, 0.0, 11.695]], "sites_fractional": [["O", 0.246, 0.1941, 0.5123], ["La", 0.9805, 0.6652, 0.929], ["O", 0.5575, 0.2528, 0.8392], ["O", 0.6125, 0.4584, 0.4655], ["La", 0.5403, 0.3583, 0.2862], ["La", 0.1757, 0.7358, 0.3679], ["O", 0.3034, 0.8115, 0.6559], ["La", 0.8931, 0.7209, 0.2359], ["O", 0.5643, 0.8326, 0.2949], ["O", 0.7003, 0.2455, 0.383], ["Al", 0.7169, 0.5391, 0.3878], ["O", 0.8277, 0.1459, 0.0777], ["La", 0.5573, 0.7392, 0.5024], ["O", 0.7662, 0.0575, 0.8539], ["O", 0.3587, 0.3879, 0.3969], ["Al", 0.7198, 0.7576, 0.0171], ["Al", 0.7788, 0.7723, 0.7529], ["La", 0.1566, 0.2257, 0.6973], ["O", 0.0398, 0.8569, 0.9435], ["La", 0.903, 0.0655, 0.7002], ["O", 0.8874, 0.4108, 0.126], ["O", 0.2249, 0.0543, 0.1814], ["La", 0.3823, 0.4303, 0.9592], ["Al", 0.4007, 0.9381, 0.9807], ["O", 0.7844, 0.8131, 0.896], ["O", 0.4361, 0.0729, 0.0426], ["O", 0.9456, 0.2637, 0.6728], ["O", 0.0549, 0.1426, 0.8798], ["O", 0.7527, 0.6692, 0.4534], ["La", 0.7842, 0.3169, 0.5477], ["La", 0.8866, 0.9775, 0.9988], ["O", 0.2917, 0.8975, 0.3754], ["Al", 0.6754, 0.915, 0.2369], ["O", 0.7856, 0.9344, 0.338], ["O", 0.6118, 0.0495, 0.2165], ["O", 0.4427, 0.3246, 0.6148], ["O", 0.3167, 0.2619, 0.8319], ["O", 0.0523, 0.3692, 0.3389], ["O", 0.2285, 0.5915, 0.4843], ["La", 0.412, 0.9979, 0.2431], ["La", 0.9399, 0.2849, 0.9702], ["Al", 0.5381, 0.4509, 0.5979], ["Al", 0.4381, 0.2327, 0.7476], ["O", 0.0042, 0.6129, 0.3577], ["O", 0.5926, 0.6859, 0.0193], ["O", 0.8458, 0.6386, 0.7466], ["La", 0.2541, 0.59, 0.6826], ["O", 0.7411, 0.8689, 0.1127], ["La", 0.1375, 0.1861, 0.3145], ["La", 0.1583, 0.8758, 0.7753], ["O", 0.0625, 0.6863, 0.1255], ["O", 0.2561, 0.3499, 0.0814], ["O", 0.7781, 0.3697, 0.8888], ["O", 0.8231, 0.6562, 0.0595], ["O", 0.9665, 0.1042, 0.3567], ["O", 0.1198, 0.0233, 0.6566], ["O", 0.6381, 0.7823, 0.7008], ["La", 0.3256, 0.9827, 0.5554], ["Al", 0.9745, 0.4756, 0.4083], ["O", 0.0795, 0.6841, 0.7317], ["O", 0.5284, 0.9348, 0.541], ["O", 0.4989, 0.8911, 0.8798], ["Al", 0.3737, 0.2663, 0.4856], ["O", 0.0603, 0.2388, 0.1339], ["O", 0.6584, 0.4019, 0.676], ["La", 0.5998, 0.9881, 0.7357], ["O", 0.4771, 0.5795, 0.6405], ["Al", 0.3235, 0.5326, 0.3827], ["La", 0.8517, 0.2614, 0.2442], ["O", 0.2605, 0.5828, 0.2526], ["La", 0.509, 0.6827, 0.8305], ["O", 0.5705, 0.4868, 0.8863], ["O", 0.4836, 0.4745, 0.1274], ["O", 0.1498, 0.4213, 0.7049], ["La", 0.1616, 0.867, 0.1001], ["O", 0.4447, 0.6232, 0.3831], ["O", 0.3352, 0.6024, 0.8738], ["La", 0.4714, 0.6682, 0.1892], ["O", 0.6556, 0.3007, 0.1382], ["La", 0.1052, 0.4637, 0.15], ["O", 0.4327, 0.0952, 0.6928], ["O", 0.3757, 0.8469, 0.1044], ["O", 0.9478, 0.4982, 0.5537], ["O", 0.9972, 0.8429, 0.4093], ["O", 0.2573, 0.9548, 0.9364], ["La", 0.93, 0.7089, 0.5581], ["La", 0.639, 0.0694, 0.436], ["La", 0.6996, 0.4875, 0.0611], ["Al", 0.9366, 0.9599, 0.3309], ["O", 0.8621, 0.8668, 0.6697], ["Al", 0.6462, 0.3756, 0.8212], ["O", 0.7362, 0.1193, 0.6007], ["O", 0.0362, 0.4752, 0.9423], ["O", 0.977, 0.9138, 0.189], ["O", 0.8301, 0.4392, 0.3763], ["La", 0.6304, 0.1461, 0.0255], ["La", 0.964, 0.4607, 0.7412], ["O", 0.4541, 0.17, 0.3988], ["La", 0.2216, 0.1643, 0.0094], ["O", 0.6624, 0.5591, 0.2515]]}, "structure_after_r2scan": {"lattice_angstrom": [[11.816, -0.168, -0.258], [-0.168, 11.409, -0.076], [-0.258, -0.076, 11.976]], "sites_fractional": [["O", 0.249, 0.1935, 0.4977], ["La", 0.9425, 0.6469, 0.9718], ["O", 0.5612, 0.23, 0.8254], ["O", 0.622, 0.4572, 0.4743], ["La", 0.5433, 0.3476, 0.2815], ["La", 0.1827, 0.7447, 0.4002], ["O", 0.2527, 0.8108, 0.5848], ["La", 0.8948, 0.7184, 0.2642], ["O", 0.5645, 0.8359, 0.2833], ["O", 0.7112, 0.2481, 0.3903], ["Al", 0.7179, 0.5334, 0.3879], ["O", 0.8285, 0.148, 0.0821], ["La", 0.5725, 0.7372, 0.4969], ["O", 0.7575, 0.0494, 0.8612], ["O", 0.3656, 0.3806, 0.3808], ["Al", 0.7029, 0.7715, 0.0307], ["Al", 0.7981, 0.7761, 0.7671], ["La", 0.1672, 0.239, 0.671], ["O", 0.0359, 0.8271, 0.9498], ["La", 0.9034, 0.0789, 0.7248], ["O", 0.8857, 0.4294, 0.1204], ["O", 0.2222, 0.057, 0.1626], ["La", 0.3663, 0.4393, 0.9416], ["Al", 0.3936, 0.9251, 0.9697], ["O", 0.7767, 0.7929, 0.9096], ["O", 0.4368, 0.0631, 0.0341], ["O", 0.964, 0.2761, 0.6967], ["O", 0.0184, 0.1072, 0.9132], ["O", 0.7595, 0.6721, 0.4436], ["La", 0.793, 0.3269, 0.5575], ["La", 0.8932, 0.977, 0.0062], ["O", 0.2854, 0.9104, 0.3523], ["Al", 0.6702, 0.9286, 0.2305], ["O", 0.7856, 0.9362, 0.3282], ["O", 0.6062, 0.066, 0.2283], ["O", 0.443, 0.3259, 0.6103], ["O", 0.3192, 0.2584, 0.8216], ["O", 0.0538, 0.3727, 0.3408], ["O", 0.2383, 0.5675, 0.4773], ["La", 0.4119, 0.9983, 0.2277], ["La", 0.9332, 0.2916, 0.9738], ["Al", 0.5474, 0.4507, 0.5996], ["Al", 0.436, 0.2287, 0.741], ["O", 0.0125, 0.6215, 0.3873], ["O", 0.5824, 0.6843, 0.0227], ["O", 0.8557, 0.6362, 0.7562], ["La", 0.2747, 0.6068, 0.6636], ["O", 0.7067, 0.9093, 0.0925], ["La", 0.1376, 0.1831, 0.3019], ["La", 0.1279, 0.8721, 0.7735], ["O", 0.0497, 0.6738, 0.142], ["O", 0.247, 0.3468, 0.0568], ["O", 0.7596, 0.3568, 0.911], ["O", 0.7984, 0.6773, 0.0977], ["O", 0.9672, 0.1136, 0.3522], ["O", 0.106, 0.0448, 0.6835], ["O", 0.6659, 0.7952, 0.696], ["La", 0.3318, 0.9879, 0.5359], ["Al", 0.9823, 0.4758, 0.417], ["O", 0.0861, 0.6762, 0.6963], ["O", 0.5267, 0.9298, 0.5396], ["O", 0.4906, 0.8853, 0.8688], ["Al", 0.3791, 0.2661, 0.4772], ["O", 0.055, 0.249, 0.1389], ["O", 0.6618, 0.3989, 0.6833], ["La", 0.5966, 0.9961, 0.7368], ["O", 0.4934, 0.5873, 0.6339], ["Al", 0.3289, 0.5291, 0.3744], ["La", 0.8528, 0.2714, 0.2446], ["O", 0.2663, 0.5837, 0.2482], ["La", 0.5355, 0.6792, 0.8258], ["O", 0.5601, 0.4731, 0.8806], ["O", 0.4754, 0.4675, 0.1157], ["O", 0.1832, 0.4361, 0.7144], ["La", 0.1602, 0.852, 0.1026], ["O", 0.4478, 0.6267, 0.3834], ["O", 0.3548, 0.6207, 0.8514], ["La", 0.4641, 0.6636, 0.1876], ["O", 0.656, 0.2982, 0.1409], ["La", 0.1127, 0.4622, 0.1552], ["O", 0.4224, 0.0901, 0.6835], ["O", 0.369, 0.8369, 0.094], ["O", 0.949, 0.4846, 0.5584], ["O", 0.9908, 0.8535, 0.4192], ["O", 0.2495, 0.9423, 0.9261], ["La", 0.931, 0.7117, 0.5655], ["La", 0.6443, 0.0701, 0.4386], ["La", 0.6827, 0.4847, 0.0645], ["Al", 0.9354, 0.9655, 0.3311], ["O", 0.9063, 0.8672, 0.7114], ["Al", 0.6417, 0.3634, 0.8224], ["O", 0.741, 0.1234, 0.6073], ["O", 0.0409, 0.4769, 0.9481], ["O", 0.9765, 0.9106, 0.1967], ["O", 0.8373, 0.4475, 0.3731], ["La", 0.6354, 0.1345, 0.0238], ["La", 0.004, 0.486, 0.7468], ["O", 0.4582, 0.162, 0.4047], ["La", 0.2149, 0.1554, 0.9956], ["O", 0.6476, 0.5374, 0.2586]]}, "run_times": ["r²SCAN and HSE06 on the channel's crystal in our DFT code (4 atoms): 11 s on 16 vCPUs (Intel Xeon).", "melt, quench and vibrations of the glass with PET-MAD, 6 runs (100 atoms): 1,392 to 1,941 s each on 4 vCPUs (AMD EPYC).", "r²SCAN relaxation of the glass in our DFT code, 6 runs (100 atoms): 110 to 1,092 s each on 16 vCPUs (AMD EPYC, Intel Xeon).", "levels of the glass in our DFT code, once with HSE06 and twice with dielectric-dependent PBE0, 6 runs (100 atoms): 223 to 820 s each on 16 vCPUs (AMD EPYC, Intel Xeon).", "melt and quench of the insulator on the channel with PET-MAD, 10 runs (277 atoms): 650 to 2,382 s each on 16 vCPUs (AMD EPYC, Intel Xeon).", "r²SCAN relaxation of the stack in our DFT code, 10 runs (367 atoms): 335 to 1,178 s each on 16 vCPUs (AMD EPYC, Intel Xeon)."]}